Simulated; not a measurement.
{"formula": "Mg8Ir2In", "space_group": "Cm", "property": "Mössbauer parameters", "of": {"nucleus": "193Ir"}, "method": {"name": "r²SCAN", "program": "dft", "known_error": "These runs use's own PAW data, which differ from the ground state's."}, "notes": ["Spin–orbit coupling is left out, which can move the gradients at and beside Ir and In. In our tests it moved some heavy elements' by next to nothing, and Bi's in Bi₂Se₃ by over half."], "values": {"sites": {"Ir": {"isomer_shift_mm_per_s": 0.89, "quadrupole_splitting_mm_per_s": 0.82, "Vzz_1e21_V_per_m2": 4.99, "asymmetry": 0.61, "Vzz_axis": "at 64° to its shortest bond (to Mg)"}}}, "structure": {"cell": {"a": 7.773, "b": 14.199, "c": 4.683, "beta": 124.63}, "sites": [["Mg", "2a", 0, 0, 0], ["Mg", "2a", 0.2619, 0, 0.7058], ["Mg", "4b", 0.1006, 0.3808, 0.6591], ["Mg", "4b", 0.3971, 0.2007, 0.973], ["Mg", "4b", 0.443, 0.3242, 0.5164], ["Ir", "4b", 0.1912, 0.1638, 0.2755], ["In", "2a", 0.7057, 0, 0.2495]], "relaxed_in": "r²SCAN", "starting_structure": "a calculated one from the Alexandria database"}, "ground_state": {"method": "r²SCAN", "program": "dft", "energy_above_hull_meV_per_atom": 84, "magnetic_order": "none"}, "notes_on_the_results": {"notes": ["The parameters are for atoms at rest. Velocities are for the γ ray of 73 keV. The splitting has the sign of eQVzz, for the ground level's tabulated quadrupole moment Q of +751 mb (Stone, IAEA, INDC(NDS)-0833, 2021).", "At Ir, a coarser mesh of k-points changes the quadrupole splitting by 0.08 mm/s.", "By Löwdin's projections in the DFT code, Ir's d orbitals hold 8.85 electrons, and dxy + dx²−y² − (dxz + dyz)/2 − dz² is −0.01, with z along the axis of Vzz. These counts move charge from anions to cations, so they compare only between sites with like neighbours, and to about 0.03 electron. A positive imbalance makes Vzz more positive, but uneven p orbitals, which aren't counted, often outweigh it.", "The isomer shift is against Ir metal, from the density at the nucleus by a straight line that is fitted to the measured shifts of 7 sites. So few sites make the known error itself unsure, and five of them are complex ions, which we calculated in salts of our own choice."]}, "run_times": {"this_property": ["r²SCAN single point with electric field gradients (11 atoms, 960 k-points): 2.2 min on 4 vCPUs (Intel Xeon).", "r²SCAN single point with electric field gradients on a coarser k-mesh as a check (11 atoms, 468 k-points): 2.0 min on 4 vCPUs (Intel Xeon).", "r²SCAN single point (11 atoms, 468 k-points): 25 s on 16 vCPUs (AMD EPYC).", "Together these used 24 vCPU-minutes."]}}